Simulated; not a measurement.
{"material": "amorphous Ta₀.₇Ga₀.₃O₂.₂ on 4H-SiC", "family": "amorphous insulators on GaN and silicon carbide", "design": {"channel": "4H-SiC", "host": "Ta", "guest": "Ga", "share": 0.3, "nitrogen": 0}, "what": "one periodic stack of amorphous Ta₀.₇Ga₀.₃O₂.₂ and 4H-SiC(0001), with two interfaces", "formula": "Ga9Ta21C120H24O78Si120", "method": "Quenched from the melt with the learned potential PET-MAD, and partly relaxed in r²SCAN with the channel's inner planes held. The barriers use this stack's line-up, HSE06 edges for the channel, and dielectric-dependent PBE0 edges for the vibrating glass. The channel is two mirrored halves, whose backs are capped with hydrogen and face each other across a gap.", "check_against_measurements": {"summary": "Barriers for holes were compared with 18 photoemission values from three groups, mostly of simple oxides on GaN. A change of insulator within one group's values was 0.63 eV off, against 1.03 eV for predicting no change, but among the metal oxides alone it was hardly better than predicting no change. Barriers for electrons failed the same check (1.6 eV off, no better than no change), and oxynitrides, the interface's own dipole and the other properties are unchecked.", "properties": {"barrier for holes": {"bar": "missed, with an error in a change of 0.63 eV, where 0.5 was allowed and predicting no change gives 1.03", "least_change_taken_as_resolved": "0.65 eV"}}, "failed": {"barrier for electrons": "an error in a change of 1.63 eV, against a bar of 0.50 and 1.60 for predicting no change"}}, "known_limit": "Against 12 measured cases on GaN and SiC, ten of this method's conduction edges were within about 0.8 eV, as often high as low. MgO's was about 3 eV too low, and that of an oxide of Al and Ti 1.5 eV too high. So a change in the barrier for electrons between insulators was no better than predicting none.", "caveats": ["By our own rule, a cell is partly crystallised if its cations' strongest Bragg peak is over half a perfect crystal's. Glassy ones have 0.15 to 0.4 of it, and some lie between.", "The hybrid's gaps of these glasses can miss those of real films by about 2 eV either way. Silica's is 9.9 eV against a measured 8.9 (Afanas'ev and Stesmans, 2000), and MgO's barriers on GaN are 2.3 eV for holes and 0.1 for electrons, against a measured 1.2 and 2.8 (Supardan and colleagues, 2019)."], "quench_ps": 13.8, "partly_crystallised": false, "strongest_bragg_peak_of_the_cations": 0.325, "barriers_ev": {"electrons": 0.483, "holes": 2.433}, "r2scan_gap_at_one_k_point_ev": 2.39, "largest_force_left_ev_angstrom": 0.14, "structure_from_learned_potential": {"lattice_angstrom": [[9.228, 5.328, 0.0], [-9.228, 5.328, 0.0], [0.0, 0.0, 45.417]], "sites_fractional": [["Si", 0.9985, 0.5018, 0.602], ["Si", 0.1726, 0.8409, 0.6013], ["Si", 0.9985, 0.0043, 0.6046], ["Si", 0.1711, 0.339, 0.6056], ["Si", 0.3372, 0.6741, 0.6041], ["Si", 0.3387, 0.1728, 0.6024], ["Si", 0.505, 0.5111, 0.6048], ["Si", 0.6703, 0.8429, 0.6035], ["Si", 0.5018, 0.0039, 0.6016], ["Si", 0.6626, 0.3385, 0.6043], ["Si", 0.8369, 0.6712, 0.6025], ["Si", 0.8369, 0.1744, 0.6043], ["C", 0.1682, 0.67, 0.5897], ["C", 0.3362, 0.0053, 0.5881], ["C", 0.1674, 0.17, 0.5911], ["C", 0.336, 0.5059, 0.5909], ["C", 0.5021, 0.8371, 0.5888], ["C", 0.5012, 0.3426, 0.5894], ["C", 0.6713, 0.6743, 0.5899], ["C", 0.8357, 0.0072, 0.5897], ["C", 0.6685, 0.1732, 0.5903], ["C", 0.8317, 0.502, 0.5892], ["C", 0.003, 0.8391, 0.5899], ["C", 0.0044, 0.3381, 0.5899], ["Si", 0.1671, 0.6668, 0.5479], ["Si", 0.3337, 0.0008, 0.5472], ["Si", 0.1664, 0.1673, 0.5487], ["Si", 0.3337, 0.5007, 0.5487], ["Si", 0.5004, 0.8335, 0.5477], ["Si", 0.5004, 0.3355, 0.5481], ["Si", 0.6671, 0.6676, 0.5482], ["Si", 0.8336, 0.0013, 0.5482], ["Si", 0.6672, 0.1681, 0.5483], ["Si", 0.8323, 0.4997, 0.5478], ["Si", 0.0003, 0.8346, 0.548], ["Si", 0.0011, 0.3339, 0.5483], ["C", 0.1667, 0.5, 0.5342], ["C", 0.3333, 0.8333, 0.5342], ["C", 0.1667, 1.0, 0.5342], ["C", 0.3333, 0.3333, 0.5342], ["C", 0.5, 0.6667, 0.5342], ["C", 0.5, 0.1667, 0.5342], ["C", 0.6667, 0.5, 0.5342], ["C", 0.8333, 0.8333, 0.5342], ["C", 0.6667, 1.0, 0.5342], ["C", 0.8333, 0.3333, 0.5342], ["C", 0.0, 0.6667, 0.5342], ["C", 0.0, 0.1667, 0.5342], ["Si", 0.1667, 0.5, 0.4925], ["Si", 0.3333, 0.8333, 0.4925], ["Si", 0.1667, 1.0, 0.4925], ["Si", 0.3333, 0.3333, 0.4925], ["Si", 0.5, 0.6667, 0.4925], ["Si", 0.5, 0.1667, 0.4925], ["Si", 0.6667, 0.5, 0.4925], ["Si", 0.8333, 0.8333, 0.4925], ["Si", 0.6667, 1.0, 0.4925], ["Si", 0.8333, 0.3333, 0.4925], ["Si", 0.0, 0.6667, 0.4925], ["Si", 0.0, 0.1667, 0.4925], ["C", 0.1667, 0.6667, 0.4786], ["C", 0.3333, 0.0, 0.4786], ["C", 0.1667, 0.1667, 0.4786], ["C", 0.3333, 0.5, 0.4786], ["C", 0.5, 0.8333, 0.4786], ["C", 0.5, 0.3333, 0.4786], ["C", 0.6667, 0.6667, 0.4786], ["C", 0.8333, 0.0, 0.4786], ["C", 0.6667, 0.1667, 0.4786], ["C", 0.8333, 0.5, 0.4786], ["C", 0.0, 0.8333, 0.4786], ["C", 0.0, 0.3333, 0.4786], ["Si", 0.1667, 0.6667, 0.4371], ["Si", 0.3333, 0.0, 0.4371], ["Si", 0.1667, 0.1667, 0.4371], ["Si", 0.3333, 0.5, 0.4371], ["Si", 0.5, 0.8333, 0.4371], ["Si", 0.5, 0.3333, 0.4371], ["Si", 0.6667, 0.6667, 0.4371], ["Si", 0.8333, 0.0, 0.4371], ["Si", 0.6667, 0.1667, 0.4371], ["Si", 0.8333, 0.5, 0.4371], ["Si", 0.0, 0.8333, 0.4371], ["Si", 0.0, 0.3333, 0.4371], ["C", 1.0, 0.5, 0.4233], ["C", 0.1667, 0.8333, 0.4233], ["C", 0.0, 0.0, 0.4233], ["C", 0.1667, 0.3333, 0.4233], ["C", 0.3333, 0.6667, 0.4233], ["C", 0.3333, 0.1667, 0.4233], ["C", 0.5, 0.5, 0.4233], ["C", 0.6667, 0.8333, 0.4233], ["C", 0.5, 1.0, 0.4233], ["C", 0.6667, 0.3333, 0.4233], ["C", 0.8333, 0.6667, 0.4233], ["C", 0.8333, 0.1667, 0.4233], ["Si", 1.0, 0.5, 0.3816], ["Si", 0.1667, 0.8333, 0.3816], ["Si", 0.0, 0.0, 0.3816], ["Si", 0.1667, 0.3333, 0.3816], ["Si", 0.3333, 0.6667, 0.3816], ["Si", 0.3333, 0.1667, 0.3816], ["Si", 0.5, 0.5, 0.3816], ["Si", 0.6667, 0.8333, 0.3816], ["Si", 0.5, 1.0, 0.3816], ["Si", 0.6667, 0.3333, 0.3816], ["Si", 0.8333, 0.6667, 0.3816], ["Si", 0.8333, 0.1667, 0.3816], ["C", 0.1667, 0.6667, 0.3678], ["C", 0.3333, 0.0, 0.3678], ["C", 0.1667, 0.1667, 0.3678], ["C", 0.3333, 0.5, 0.3678], ["C", 0.5, 0.8333, 0.3678], ["C", 0.5, 0.3333, 0.3678], ["C", 0.6667, 0.6667, 0.3678], ["C", 0.8333, 0.0, 0.3678], ["C", 0.6667, 0.1667, 0.3678], ["C", 0.8333, 0.5, 0.3678], ["C", 0.0, 0.8333, 0.3678], ["C", 0.0, 0.3333, 0.3678], ["H", 0.1667, 0.6667, 0.3442], ["H", 0.3333, 0.0, 0.3442], ["H", 0.1667, 0.1667, 0.3442], ["H", 0.3333, 0.5, 0.3442], ["H", 0.5, 0.8333, 0.3442], ["H", 0.5, 0.3333, 0.3442], ["H", 0.6667, 0.6667, 0.3442], ["H", 0.8333, 0.0, 0.3442], ["H", 0.6667, 0.1667, 0.3442], ["H", 0.8333, 0.5, 0.3442], ["H", 0.0, 0.8333, 0.3442], ["H", 0.0, 0.3333, 0.3442], ["Si", 0.0011, 0.5003, 0.0017], ["Si", 0.1648, 0.8295, 0.9997], ["Si", 0.9995, 0.9992, 0.0], ["Si", 0.167, 0.3286, 0.9987], ["Si", 0.3356, 0.6671, 0.9996], ["Si", 0.3321, 0.1666, 0.9995], ["Si", 0.5047, 0.5016, 0.9987], ["Si", 0.6651, 0.8317, 0.9993], ["Si", 0.5048, 0.0061, 0.9988], ["Si", 0.6681, 0.336, 0.0011], ["Si", 0.8333, 0.6655, 0.0023], ["Si", 0.8306, 0.1709, 0.9977], ["C", 0.1699, 0.6666, 0.0143], ["C", 0.3334, 0.9996, 0.0125], ["C", 0.1659, 0.1641, 0.0144], ["C", 0.3353, 0.4991, 0.0124], ["C", 0.5006, 0.8356, 0.013], ["C", 0.4995, 0.3342, 0.0132], ["C", 0.6661, 0.6671, 0.0144], ["C", 0.8319, 0.0014, 0.0118], ["C", 0.6677, 0.1699, 0.0144], ["C", 0.8339, 0.4997, 0.0153], ["C", 0.0002, 0.8337, 0.014], ["C", 0.0009, 0.3317, 0.013], ["Si", 0.1678, 0.6669, 0.0556], ["Si", 0.3334, 1.0, 0.0547], ["Si", 0.1665, 0.1662, 0.0554], ["Si", 0.3337, 0.4996, 0.0547], ["Si", 0.5, 0.834, 0.0549], ["Si", 0.4996, 0.3336, 0.0552], ["Si", 0.6659, 0.6666, 0.0556], ["Si", 0.8329, 0.0006, 0.0546], ["Si", 0.6671, 0.1672, 0.0554], ["Si", 0.8333, 0.4995, 0.0561], ["Si", 0.0004, 0.8339, 0.0555], ["Si", 1.0, 0.3324, 0.0549], ["C", 0.1667, 0.5, 0.0692], ["C", 0.3333, 0.8333, 0.0692], ["C", 0.1667, 1.0, 0.0692], ["C", 0.3333, 0.3333, 0.0692], ["C", 0.5, 0.6667, 0.0692], ["C", 0.5, 0.1667, 0.0692], ["C", 0.6667, 0.5, 0.0692], ["C", 0.8333, 0.8333, 0.0692], ["C", 0.6667, 1.0, 0.0692], ["C", 0.8333, 0.3333, 0.0692], ["C", 0.0, 0.6667, 0.0692], ["C", 0.0, 0.1667, 0.0692], ["Si", 0.1667, 0.5, 0.1109], ["Si", 0.3333, 0.8333, 0.1109], ["Si", 0.1667, 1.0, 0.1109], ["Si", 0.3333, 0.3333, 0.1109], ["Si", 0.5, 0.6667, 0.1109], ["Si", 0.5, 0.1667, 0.1109], ["Si", 0.6667, 0.5, 0.1109], ["Si", 0.8333, 0.8333, 0.1109], ["Si", 0.6667, 1.0, 0.1109], ["Si", 0.8333, 0.3333, 0.1109], ["Si", 0.0, 0.6667, 0.1109], ["Si", 0.0, 0.1667, 0.1109], ["C", 0.1667, 0.6667, 0.1248], ["C", 0.3333, 0.0, 0.1248], ["C", 0.1667, 0.1667, 0.1248], ["C", 0.3333, 0.5, 0.1248], ["C", 0.5, 0.8333, 0.1248], ["C", 0.5, 0.3333, 0.1248], ["C", 0.6667, 0.6667, 0.1248], ["C", 0.8333, 0.0, 0.1248], ["C", 0.6667, 0.1667, 0.1248], ["C", 0.8333, 0.5, 0.1248], ["C", 0.0, 0.8333, 0.1248], ["C", 0.0, 0.3333, 0.1248], ["Si", 0.1667, 0.6667, 0.1663], ["Si", 0.3333, 0.0, 0.1663], ["Si", 0.1667, 0.1667, 0.1663], ["Si", 0.3333, 0.5, 0.1663], ["Si", 0.5, 0.8333, 0.1663], ["Si", 0.5, 0.3333, 0.1663], ["Si", 0.6667, 0.6667, 0.1663], ["Si", 0.8333, 0.0, 0.1663], ["Si", 0.6667, 0.1667, 0.1663], ["Si", 0.8333, 0.5, 0.1663], ["Si", 0.0, 0.8333, 0.1663], ["Si", 0.0, 0.3333, 0.1663], ["C", 1.0, 0.5, 0.1801], ["C", 0.1667, 0.8333, 0.1801], ["C", 0.0, 0.0, 0.1801], ["C", 0.1667, 0.3333, 0.1801], ["C", 0.3333, 0.6667, 0.1801], ["C", 0.3333, 0.1667, 0.1801], ["C", 0.5, 0.5, 0.1801], ["C", 0.6667, 0.8333, 0.1801], ["C", 0.5, 1.0, 0.1801], ["C", 0.6667, 0.3333, 0.1801], ["C", 0.8333, 0.6667, 0.1801], ["C", 0.8333, 0.1667, 0.1801], ["Si", 1.0, 0.5, 0.2218], ["Si", 0.1667, 0.8333, 0.2218], ["Si", 0.0, 0.0, 0.2218], ["Si", 0.1667, 0.3333, 0.2218], ["Si", 0.3333, 0.6667, 0.2218], ["Si", 0.3333, 0.1667, 0.2218], ["Si", 0.5, 0.5, 0.2218], ["Si", 0.6667, 0.8333, 0.2218], ["Si", 0.5, 1.0, 0.2218], ["Si", 0.6667, 0.3333, 0.2218], ["Si", 0.8333, 0.6667, 0.2218], ["Si", 0.8333, 0.1667, 0.2218], ["C", 0.1667, 0.6667, 0.2356], ["C", 0.3333, 0.0, 0.2356], ["C", 0.1667, 0.1667, 0.2356], ["C", 0.3333, 0.5, 0.2356], ["C", 0.5, 0.8333, 0.2356], ["C", 0.5, 0.3333, 0.2356], ["C", 0.6667, 0.6667, 0.2356], ["C", 0.8333, 0.0, 0.2356], ["C", 0.6667, 0.1667, 0.2356], ["C", 0.8333, 0.5, 0.2356], ["C", 0.0, 0.8333, 0.2356], ["C", 0.0, 0.3333, 0.2356], ["H", 0.1667, 0.6667, 0.2592], ["H", 0.3333, 0.0, 0.2592], ["H", 0.1667, 0.1667, 0.2592], ["H", 0.3333, 0.5, 0.2592], ["H", 0.5, 0.8333, 0.2592], ["H", 0.5, 0.3333, 0.2592], ["H", 0.6667, 0.6667, 0.2592], ["H", 0.8333, 0.0, 0.2592], ["H", 0.6667, 0.1667, 0.2592], ["H", 0.8333, 0.5, 0.2592], ["H", 0.0, 0.8333, 0.2592], ["H", 0.0, 0.3333, 0.2592], ["O", 0.2829, 0.1889, 0.7524], ["O", 0.0006, 0.5116, 0.9664], ["Ta", 0.4949, 0.6628, 0.9381], ["Ta", 0.1584, 0.1378, 0.9393], ["Ga", 0.8862, 0.3269, 0.6666], ["Ga", 0.7488, 0.9836, 0.7367], ["O", 0.6503, 0.6195, 0.9096], ["Ga", 0.7246, 0.5738, 0.6708], ["O", 0.6534, 0.5168, 0.7647], ["O", 0.9036, 0.6098, 0.6897], ["O", 0.9187, 0.4581, 0.7385], ["Ta", 0.2167, 0.3818, 0.6841], ["O", 0.6588, 0.7412, 0.7958], ["O", 0.8116, 0.183, 0.9623], ["O", 0.1082, 0.2266, 0.9085], ["O", 0.8473, 0.1852, 0.6397], ["O", 0.2294, 0.0238, 0.8335], ["O", 0.4943, 0.1108, 0.9131], ["O", 0.6109, 0.1621, 0.8495], ["O", 0.0069, 0.0018, 0.9632], ["Ta", 0.4689, 0.3061, 0.7676], ["O", 0.526, 0.5161, 0.9615], ["O", 0.3107, 0.633, 0.8139], ["O", 0.9632, 0.7347, 0.7469], ["O", 0.064, 0.4294, 0.6846], ["O", 0.4209, 0.6016, 0.7608], ["O", 0.7945, 0.0307, 0.6965], ["O", 0.3495, 0.5065, 0.9139], ["O", 0.2348, 0.3645, 0.8546], ["O", 0.3632, 0.1733, 0.6373], ["Ga", 0.7469, 0.2894, 0.7289], ["O", 0.392, 0.9, 0.8111], ["O", 0.1737, 0.7482, 0.6878], ["Ga", 0.321, 0.9616, 0.9051], ["O", 0.8215, 0.6511, 0.9669], ["O", 0.1818, 0.8382, 0.6379], ["Ga", 0.029, 0.6749, 0.6573], ["O", 0.0864, 0.735, 0.8388], ["O", 0.5201, 0.5365, 0.641], ["O", 0.6703, 0.8516, 0.6393], ["O", 0.7169, 0.3709, 0.9136], ["O", 0.9333, 0.8129, 0.8], ["O", 0.0167, 0.0587, 0.8375], ["Ta", 0.4817, 0.2524, 0.6722], ["O", 0.3223, 0.17, 0.9633], ["Ta", 0.4078, 0.712, 0.7306], ["O", 0.8482, 0.1659, 0.8187], ["O", 0.4093, 0.0576, 0.6885], ["O", 0.5264, 0.0319, 0.9635], ["O", 0.9368, 0.0464, 0.7587], ["O", 0.3605, 0.9189, 0.8653], ["O", 0.0135, 0.9683, 0.7027], ["O", 0.9203, 0.6447, 0.917], ["O", 0.5725, 0.2629, 0.7413], ["O", 0.0691, 0.482, 0.9149], ["Ta", 0.0163, 0.8766, 0.8356], ["O", 0.5362, 0.6404, 0.8474], ["O", 0.8557, 0.6741, 0.639], ["Ta", 0.4209, 0.0614, 0.8297], ["O", 0.6443, 0.8072, 0.9635], ["O", 0.1932, 0.0263, 0.9116], ["Ta", 0.6626, 0.1858, 0.9352], ["O", 0.2302, 0.5992, 0.8691], ["Ta", 0.4634, 0.6014, 0.8032], ["Ta", 0.3597, 0.8855, 0.6686], ["O", 0.0994, 0.3124, 0.7936], ["Ga", 0.0997, 0.1078, 0.7342], ["Ta", 0.0315, 0.6397, 0.7242], ["O", 0.5578, 0.7912, 0.9051], ["O", 0.4225, 0.4138, 0.7994], ["Ta", 0.7657, 0.1388, 0.8612], ["O", 0.1811, 0.344, 0.6415], ["O", 0.7273, 0.2685, 0.6894], ["Ta", 0.2622, 0.7377, 0.8426], ["O", 0.7798, 0.1653, 0.752], ["O", 0.12, 0.2681, 0.7161], ["O", 0.5463, 0.8904, 0.7434], ["O", 0.5947, 0.4284, 0.6922], ["O", 0.7134, 0.942, 0.8594], ["O", 0.4839, 0.1993, 0.7985], ["O", 0.6685, 0.3464, 0.9645], ["Ta", 0.082, 0.6499, 0.9346], ["O", 0.9789, 0.995, 0.6407], ["Ta", 0.7816, 0.7135, 0.7674], ["Ta", 0.8649, 0.9307, 0.6765], ["O", 0.473, 0.8226, 0.6886], ["Ta", 0.0693, 0.2517, 0.8328], ["Ta", 0.1746, 0.4176, 0.8935], ["O", 0.1688, 0.3054, 0.9635], ["Ta", 0.6657, 0.7554, 0.8749], ["O", 0.6486, 0.3465, 0.6403], ["O", 0.3488, 0.6645, 0.9628], ["O", 0.3512, 0.6923, 0.6404], ["O", 0.7305, 0.794, 0.738], ["O", 0.7096, 0.7343, 0.6819], ["O", 0.9849, 0.5024, 0.6383], ["Ga", 0.5179, 0.6959, 0.662], ["O", 0.1478, 0.8059, 0.9644], ["O", 0.2266, 0.6906, 0.7388], ["O", 0.8568, 0.79, 0.8629], ["O", 0.3249, 0.276, 0.6836], ["Ga", 0.9154, 0.1891, 0.7793], ["O", 0.3799, 0.5661, 0.6964], ["O", 0.9715, 0.2993, 0.8641], ["Ta", 0.7304, 0.5284, 0.934], ["O", 0.2484, 0.7745, 0.9141], ["O", 0.4857, 0.992, 0.6373], ["O", 0.7532, 0.1419, 0.9023]]}, "structure_after_r2scan": {"lattice_angstrom": [[9.228, 5.328, 0.0], [-9.228, 5.328, 0.0], [0.0, 0.0, 45.417]], "sites_fractional": [["Si", 0.0007, 0.5001, 0.6013], ["Si", 0.1706, 0.836, 0.6018], ["Si", 0.9971, 0.0003, 0.6055], ["Si", 0.1673, 0.3339, 0.606], ["Si", 0.3356, 0.6681, 0.6029], ["Si", 0.3417, 0.1705, 0.6052], ["Si", 0.5035, 0.5056, 0.6034], ["Si", 0.6696, 0.8386, 0.6029], ["Si", 0.4987, 0.9975, 0.6035], ["Si", 0.6719, 0.3409, 0.6037], ["Si", 0.8376, 0.67, 0.6018], ["Si", 0.8353, 0.1711, 0.6048], ["C", 0.1692, 0.6682, 0.589], ["C", 0.3358, 0.0033, 0.5896], ["C", 0.1693, 0.167, 0.5927], ["C", 0.3336, 0.4998, 0.5905], ["C", 0.5018, 0.8342, 0.5889], ["C", 0.5034, 0.3382, 0.5904], ["C", 0.6704, 0.6709, 0.5894], ["C", 0.8354, 0.0046, 0.59], ["C", 0.6662, 0.1687, 0.5911], ["C", 0.8357, 0.5032, 0.5881], ["C", 0.0035, 0.8378, 0.5899], ["C", 0.0031, 0.3341, 0.5898], ["Si", 0.1672, 0.6667, 0.5476], ["Si", 0.3337, 0.0009, 0.548], ["Si", 0.167, 0.1665, 0.5493], ["Si", 0.3328, 0.4994, 0.5484], ["Si", 0.5004, 0.8335, 0.5478], ["Si", 0.5005, 0.3341, 0.5484], ["Si", 0.6672, 0.6672, 0.5479], ["Si", 0.8337, 0.0011, 0.5484], ["Si", 0.6664, 0.1668, 0.5487], ["Si", 0.8332, 0.5002, 0.5473], ["Si", 0.0006, 0.8345, 0.548], ["Si", 0.0008, 0.333, 0.5482], ["C", 0.1667, 0.5, 0.5342], ["C", 0.3333, 0.8333, 0.5342], ["C", 0.1667, 1.0, 0.5342], ["C", 0.3333, 0.3333, 0.5342], ["C", 0.5, 0.6667, 0.5342], ["C", 0.5, 0.1667, 0.5342], ["C", 0.6667, 0.5, 0.5342], ["C", 0.8333, 0.8333, 0.5342], ["C", 0.6667, 1.0, 0.5342], ["C", 0.8333, 0.3333, 0.5342], ["C", 0.0, 0.6667, 0.5342], ["C", 0.0, 0.1667, 0.5342], ["Si", 0.1667, 0.5, 0.4925], ["Si", 0.3333, 0.8333, 0.4925], ["Si", 0.1667, 1.0, 0.4925], ["Si", 0.3333, 0.3333, 0.4925], ["Si", 0.5, 0.6667, 0.4925], ["Si", 0.5, 0.1667, 0.4925], ["Si", 0.6667, 0.5, 0.4925], ["Si", 0.8333, 0.8333, 0.4925], ["Si", 0.6667, 1.0, 0.4925], ["Si", 0.8333, 0.3333, 0.4925], ["Si", 0.0, 0.6667, 0.4925], ["Si", 0.0, 0.1667, 0.4925], ["C", 0.1667, 0.6667, 0.4786], ["C", 0.3333, 0.0, 0.4786], ["C", 0.1667, 0.1667, 0.4786], ["C", 0.3333, 0.5, 0.4786], ["C", 0.5, 0.8333, 0.4786], ["C", 0.5, 0.3333, 0.4786], ["C", 0.6667, 0.6667, 0.4786], ["C", 0.8333, 0.0, 0.4786], ["C", 0.6667, 0.1667, 0.4786], ["C", 0.8333, 0.5, 0.4786], ["C", 0.0, 0.8333, 0.4786], ["C", 0.0, 0.3333, 0.4786], ["Si", 0.1667, 0.6667, 0.4371], ["Si", 0.3333, 0.0, 0.4371], ["Si", 0.1667, 0.1667, 0.4371], ["Si", 0.3333, 0.5, 0.4371], ["Si", 0.5, 0.8333, 0.4371], ["Si", 0.5, 0.3333, 0.4371], ["Si", 0.6667, 0.6667, 0.4371], ["Si", 0.8333, 0.0, 0.4371], ["Si", 0.6667, 0.1667, 0.4371], ["Si", 0.8333, 0.5, 0.4371], ["Si", 0.0, 0.8333, 0.4371], ["Si", 0.0, 0.3333, 0.4371], ["C", 1.0, 0.5, 0.4233], ["C", 0.1667, 0.8333, 0.4233], ["C", 0.0, 0.0, 0.4233], ["C", 0.1667, 0.3333, 0.4233], ["C", 0.3333, 0.6667, 0.4233], ["C", 0.3333, 0.1667, 0.4233], ["C", 0.5, 0.5, 0.4233], ["C", 0.6667, 0.8333, 0.4233], ["C", 0.5, 1.0, 0.4233], ["C", 0.6667, 0.3333, 0.4233], ["C", 0.8333, 0.6667, 0.4233], ["C", 0.8333, 0.1667, 0.4233], ["Si", 1.0, 0.5, 0.3816], ["Si", 0.1667, 0.8333, 0.3816], ["Si", 0.0, 0.0, 0.3816], ["Si", 0.1667, 0.3333, 0.3816], ["Si", 0.3333, 0.6667, 0.3816], ["Si", 0.3333, 0.1667, 0.3816], ["Si", 0.5, 0.5, 0.3816], ["Si", 0.6667, 0.8333, 0.3816], ["Si", 0.5, 1.0, 0.3816], ["Si", 0.6667, 0.3333, 0.3816], ["Si", 0.8333, 0.6667, 0.3816], ["Si", 0.8333, 0.1667, 0.3816], ["C", 0.1667, 0.6667, 0.3678], ["C", 0.3333, 0.0, 0.3678], ["C", 0.1667, 0.1667, 0.3678], ["C", 0.3333, 0.5, 0.3678], ["C", 0.5, 0.8333, 0.3678], ["C", 0.5, 0.3333, 0.3678], ["C", 0.6667, 0.6667, 0.3678], ["C", 0.8333, 0.0, 0.3678], ["C", 0.6667, 0.1667, 0.3678], ["C", 0.8333, 0.5, 0.3678], ["C", 0.0, 0.8333, 0.3678], ["C", 0.0, 0.3333, 0.3678], ["H", 0.1667, 0.6667, 0.3442], ["H", 0.3333, 0.0, 0.3442], ["H", 0.1667, 0.1667, 0.3442], ["H", 0.3333, 0.5, 0.3442], ["H", 0.5, 0.8333, 0.3442], ["H", 0.5, 0.3333, 0.3442], ["H", 0.6667, 0.6667, 0.3442], ["H", 0.8333, 0.0, 0.3442], ["H", 0.6667, 0.1667, 0.3442], ["H", 0.8333, 0.5, 0.3442], ["H", 0.0, 0.8333, 0.3442], ["H", 0.0, 0.3333, 0.3442], ["Si", 0.9957, 0.4977, 0.0011], ["Si", 0.165, 0.8279, 0.0], ["Si", 0.9972, 0.9956, 0.0001], ["Si", 0.164, 0.3244, 0.9986], ["Si", 0.3286, 0.662, 0.0011], ["Si", 0.3304, 0.1639, 0.0001], ["Si", 0.4982, 0.4988, 0.0001], ["Si", 0.6599, 0.8283, 0.9999], ["Si", 0.5016, 0.0029, 0.999], ["Si", 0.6659, 0.3332, 0.9995], ["Si", 0.8288, 0.6613, 0.0004], ["Si", 0.8284, 0.1661, 0.998], ["C", 0.1646, 0.6628, 0.0147], ["C", 0.332, 0.9977, 0.013], ["C", 0.1634, 0.1611, 0.0145], ["C", 0.3302, 0.4955, 0.0133], ["C", 0.4958, 0.832, 0.0133], ["C", 0.4982, 0.3321, 0.0128], ["C", 0.6642, 0.6648, 0.014], ["C", 0.8293, 0.9975, 0.0119], ["C", 0.6657, 0.1676, 0.014], ["C", 0.8299, 0.4972, 0.0146], ["C", 0.9973, 0.8292, 0.0131], ["C", 0.9985, 0.33, 0.0124], ["Si", 0.1666, 0.666, 0.0558], ["Si", 0.3332, 0.9996, 0.0549], ["Si", 0.1659, 0.1655, 0.0555], ["Si", 0.3324, 0.4988, 0.0552], ["Si", 0.4991, 0.8334, 0.0552], ["Si", 0.4998, 0.3332, 0.0551], ["Si", 0.6662, 0.6663, 0.0554], ["Si", 0.8325, 0.9998, 0.0546], ["Si", 0.6667, 0.1672, 0.0552], ["Si", 0.8324, 0.4991, 0.0557], ["Si", 0.9996, 0.8326, 0.0551], ["Si", 0.9996, 0.3323, 0.0547], ["C", 0.1667, 0.5, 0.0692], ["C", 0.3333, 0.8333, 0.0692], ["C", 0.1667, 1.0, 0.0692], ["C", 0.3333, 0.3333, 0.0692], ["C", 0.5, 0.6667, 0.0692], ["C", 0.5, 0.1667, 0.0692], ["C", 0.6667, 0.5, 0.0692], ["C", 0.8333, 0.8333, 0.0692], ["C", 0.6667, 1.0, 0.0692], ["C", 0.8333, 0.3333, 0.0692], ["C", 0.0, 0.6667, 0.0692], ["C", 0.0, 0.1667, 0.0692], ["Si", 0.1667, 0.5, 0.1109], ["Si", 0.3333, 0.8333, 0.1109], ["Si", 0.1667, 1.0, 0.1109], ["Si", 0.3333, 0.3333, 0.1109], ["Si", 0.5, 0.6667, 0.1109], ["Si", 0.5, 0.1667, 0.1109], ["Si", 0.6667, 0.5, 0.1109], ["Si", 0.8333, 0.8333, 0.1109], ["Si", 0.6667, 1.0, 0.1109], ["Si", 0.8333, 0.3333, 0.1109], ["Si", 0.0, 0.6667, 0.1109], ["Si", 0.0, 0.1667, 0.1109], ["C", 0.1667, 0.6667, 0.1248], ["C", 0.3333, 0.0, 0.1248], ["C", 0.1667, 0.1667, 0.1248], ["C", 0.3333, 0.5, 0.1248], ["C", 0.5, 0.8333, 0.1248], ["C", 0.5, 0.3333, 0.1248], ["C", 0.6667, 0.6667, 0.1248], ["C", 0.8333, 0.0, 0.1248], ["C", 0.6667, 0.1667, 0.1248], ["C", 0.8333, 0.5, 0.1248], ["C", 0.0, 0.8333, 0.1248], ["C", 0.0, 0.3333, 0.1248], ["Si", 0.1667, 0.6667, 0.1663], ["Si", 0.3333, 0.0, 0.1663], ["Si", 0.1667, 0.1667, 0.1663], ["Si", 0.3333, 0.5, 0.1663], ["Si", 0.5, 0.8333, 0.1663], ["Si", 0.5, 0.3333, 0.1663], ["Si", 0.6667, 0.6667, 0.1663], ["Si", 0.8333, 0.0, 0.1663], ["Si", 0.6667, 0.1667, 0.1663], ["Si", 0.8333, 0.5, 0.1663], ["Si", 0.0, 0.8333, 0.1663], ["Si", 0.0, 0.3333, 0.1663], ["C", 1.0, 0.5, 0.1801], ["C", 0.1667, 0.8333, 0.1801], ["C", 0.0, 0.0, 0.1801], ["C", 0.1667, 0.3333, 0.1801], ["C", 0.3333, 0.6667, 0.1801], ["C", 0.3333, 0.1667, 0.1801], ["C", 0.5, 0.5, 0.1801], ["C", 0.6667, 0.8333, 0.1801], ["C", 0.5, 1.0, 0.1801], ["C", 0.6667, 0.3333, 0.1801], ["C", 0.8333, 0.6667, 0.1801], ["C", 0.8333, 0.1667, 0.1801], ["Si", 1.0, 0.5, 0.2218], ["Si", 0.1667, 0.8333, 0.2218], ["Si", 0.0, 0.0, 0.2218], ["Si", 0.1667, 0.3333, 0.2218], ["Si", 0.3333, 0.6667, 0.2218], ["Si", 0.3333, 0.1667, 0.2218], ["Si", 0.5, 0.5, 0.2218], ["Si", 0.6667, 0.8333, 0.2218], ["Si", 0.5, 1.0, 0.2218], ["Si", 0.6667, 0.3333, 0.2218], ["Si", 0.8333, 0.6667, 0.2218], ["Si", 0.8333, 0.1667, 0.2218], ["C", 0.1667, 0.6667, 0.2356], ["C", 0.3333, 0.0, 0.2356], ["C", 0.1667, 0.1667, 0.2356], ["C", 0.3333, 0.5, 0.2356], ["C", 0.5, 0.8333, 0.2356], ["C", 0.5, 0.3333, 0.2356], ["C", 0.6667, 0.6667, 0.2356], ["C", 0.8333, 0.0, 0.2356], ["C", 0.6667, 0.1667, 0.2356], ["C", 0.8333, 0.5, 0.2356], ["C", 0.0, 0.8333, 0.2356], ["C", 0.0, 0.3333, 0.2356], ["H", 0.1667, 0.6667, 0.2592], ["H", 0.3333, 0.0, 0.2592], ["H", 0.1667, 0.1667, 0.2592], ["H", 0.3333, 0.5, 0.2592], ["H", 0.5, 0.8333, 0.2592], ["H", 0.5, 0.3333, 0.2592], ["H", 0.6667, 0.6667, 0.2592], ["H", 0.8333, 0.0, 0.2592], ["H", 0.6667, 0.1667, 0.2592], ["H", 0.8333, 0.5, 0.2592], ["H", 0.0, 0.8333, 0.2592], ["H", 0.0, 0.3333, 0.2592], ["O", 0.2314, 0.1467, 0.7536], ["O", 0.9925, 0.5139, 0.9656], ["Ta", 0.4816, 0.6511, 0.9404], ["Ta", 0.161, 0.1285, 0.94], ["Ga", 0.8284, 0.3194, 0.6632], ["Ga", 0.7028, 0.9295, 0.7361], ["O", 0.6937, 0.5799, 0.9033], ["Ga", 0.6889, 0.5257, 0.6642], ["O", 0.6135, 0.4555, 0.7613], ["O", 0.8632, 0.5443, 0.6853], ["O", 0.8586, 0.3882, 0.7375], ["Ta", 0.1513, 0.3385, 0.6851], ["O", 0.633, 0.6748, 0.7952], ["O", 0.811, 0.17, 0.9623], ["O", 0.1193, 0.2155, 0.9072], ["O", 0.8404, 0.1831, 0.6402], ["O", 0.219, 0.9903, 0.8256], ["O", 0.4978, 0.1189, 0.9122], ["O", 0.5915, 0.1225, 0.8491], ["O", 0.0052, 0.9957, 0.9633], ["Ta", 0.4249, 0.258, 0.7651], ["O", 0.5, 0.5129, 0.9631], ["O", 0.304, 0.6024, 0.8159], ["O", 0.9174, 0.6611, 0.7418], ["O", 0.0124, 0.4037, 0.6873], ["O", 0.3838, 0.5457, 0.7632], ["O", 0.7558, 0.9758, 0.6963], ["O", 0.3604, 0.4979, 0.9105], ["O", 0.2104, 0.346, 0.8506], ["O", 0.3745, 0.1762, 0.6409], ["Ga", 0.6849, 0.2247, 0.7269], ["O", 0.3958, 0.8693, 0.811], ["O", 0.1452, 0.7067, 0.6871], ["Ga", 0.3296, 0.9581, 0.9043], ["O", 0.812, 0.6435, 0.9645], ["O", 0.1722, 0.8234, 0.6385], ["Ga", 0.0082, 0.6588, 0.6568], ["O", 0.0724, 0.7014, 0.8302], ["O", 0.5167, 0.5242, 0.6398], ["O", 0.6668, 0.8394, 0.6392], ["O", 0.7724, 0.3562, 0.914], ["O", 0.9118, 0.7756, 0.7929], ["O", 0.0106, 0.0322, 0.8301], ["Ta", 0.4209, 0.2039, 0.6822], ["O", 0.3236, 0.1645, 0.9639], ["Ta", 0.3623, 0.6482, 0.7324], ["O", 0.8185, 0.1259, 0.818], ["O", 0.3643, 0.9969, 0.6909], ["O", 0.5227, 0.0241, 0.9635], ["O", 0.8892, 0.0043, 0.7576], ["O", 0.33, 0.8943, 0.8638], ["O", 0.9805, 0.9232, 0.7027], ["O", 0.9788, 0.6524, 0.916], ["O", 0.499, 0.2082, 0.7314], ["O", 0.0982, 0.4716, 0.9188], ["Ta", 0.0066, 0.8471, 0.8274], ["O", 0.5278, 0.5894, 0.8482], ["O", 0.8501, 0.6741, 0.6387], ["Ta", 0.4136, 0.0327, 0.8261], ["O", 0.6268, 0.8016, 0.9642], ["O", 0.1944, 0.0095, 0.914], ["Ta", 0.6644, 0.1694, 0.9347], ["O", 0.198, 0.577, 0.8689], ["Ta", 0.441, 0.5472, 0.8054], ["Ta", 0.3366, 0.8417, 0.6684], ["O", 0.0539, 0.2832, 0.7906], ["Ga", 0.0538, 0.0647, 0.733], ["Ta", 0.9864, 0.5594, 0.7201], ["O", 0.5881, 0.7532, 0.9064], ["O", 0.3914, 0.3553, 0.8002], ["Ta", 0.7425, 0.0889, 0.8615], ["O", 0.1665, 0.333, 0.6424], ["O", 0.6708, 0.2158, 0.6875], ["Ta", 0.2458, 0.7124, 0.8407], ["O", 0.7158, 0.1061, 0.7521], ["O", 0.0448, 0.2124, 0.7151], ["O", 0.5023, 0.8298, 0.7441], ["O", 0.5495, 0.3964, 0.6884], ["O", 0.7043, 0.8971, 0.8587], ["O", 0.4714, 0.1546, 0.7917], ["O", 0.6724, 0.341, 0.9627], ["Ta", 0.1336, 0.6523, 0.9366], ["O", 0.9714, 0.9859, 0.6414], ["Ta", 0.7502, 0.654, 0.7634], ["Ta", 0.8389, 0.8918, 0.6748], ["O", 0.4415, 0.7632, 0.6894], ["Ta", 0.0411, 0.2195, 0.8295], ["Ta", 0.1829, 0.4032, 0.8919], ["O", 0.1685, 0.2977, 0.9635], ["Ta", 0.6721, 0.7097, 0.8734], ["O", 0.6927, 0.3675, 0.6397], ["O", 0.3228, 0.6501, 0.9633], ["O", 0.3451, 0.6744, 0.6393], ["O", 0.6919, 0.7404, 0.7373], ["O", 0.6868, 0.6937, 0.6804], ["O", 0.9906, 0.499, 0.6372], ["Ga", 0.5132, 0.681, 0.6602], ["O", 0.1641, 0.8059, 0.9646], ["O", 0.1763, 0.619, 0.7388], ["O", 0.8636, 0.7634, 0.8573], ["O", 0.2595, 0.2155, 0.6901], ["Ga", 0.8683, 0.1483, 0.7774], ["O", 0.3155, 0.4976, 0.7012], ["O", 0.9439, 0.2446, 0.8644], ["Ta", 0.7902, 0.5254, 0.9306], ["O", 0.3031, 0.7829, 0.9166], ["O", 0.4711, 0.968, 0.6391], ["O", 0.7227, 0.0862, 0.9025]]}, "definitions": "The barrier for holes is the channel's valence edge less the insulator's, and that for electrons is the insulator's conduction edge less the channel's. By our own rule, the glass's valence edge passes over one filled level for every 20 anions, which in oxides usually puts it 0.2 to 0.7 eV under the highest, and with nitrogen can put it further. Its conduction edge passes over up to as many empty levels that are spread over fewer than ten atoms.", "run_times": ["r²SCAN and HSE06 on the channel's crystal (8 atoms): 8 s on 16 vCPUs (Intel Xeon).", "melt, quench and vibrations of the glass with PET-MAD, 6 runs (96 atoms): 1,334 to 1,470 s each on 4 vCPUs (AMD EPYC).", "r²SCAN relaxation of the glass in the DFT code, 6 runs (96 atoms): 262 to 1,346 s each on 16 vCPUs (Intel Xeon).", "levels of the glass in the DFT code, once with HSE06 and twice with dielectric-dependent PBE0, 6 runs (96 atoms): 199 to 404 s each on 16 vCPUs (AMD EPYC).", "melt and quench of the insulator on the channel with PET-MAD, 10 runs (276 atoms): 1,074 to 2,753 s each on 16 vCPUs (AMD EPYC).", "r²SCAN relaxation of the stack in the DFT code, 10 runs (372 atoms): 170 to 690 s each on 16 vCPUs (AMD EPYC, Intel Xeon)."]}